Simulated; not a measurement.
{"molecule": "IrCp(CO)(NH3)", "what": "The cross section and rate for the ionisation of ammine(carbonyl)(cyclopentadienyl)iridium by electrons, with its polarisability, in the gas", "formula": "C6H8IrNO", "ligands": {"Cp": "cyclopentadienyl", "CO": "carbonyl", "NH3": "ammine"}, "about": "Each species is calculated as one molecule in vacuum, in its lowest form found. Molecules are chosen to fill series, and some have never been made.", "series": ["The ions of MCp(CO)(NH3), in the gas", "The ions of IrCp(CO)L (L neutral), in the gas"], "method": {"structure": "The lowest form found of the neutral, a singlet, from starts that the learned potential OrbMol-v2 proposed. It was relaxed in ωB97X-D3(BJ), in PySCF.", "cross_section": "The binary-encounter-Bethe (BEB) model of Kim and Rudd (Phys. Rev. A 50, 3954), a formula with no fitted constant, on the binding and kinetic energies of Hartree–Fock orbitals from PySCF 2.15.1. Those are in def2-TZVP. The level with the largest share (96%) of the orbital that ωB97X-D3(BJ)'s ion lacks is moved to ωB97M-V's vertical ionisation energy, as is any that lies above that, and the others keep Hartree–Fock's energies, which are often too deep. The rates depend strongly on those levels, so they're rougher than the peak. It's the total over all the ions that a collision gives, but leaves out excitation followed by autoionisation. Orbitals of like energies are listed together. Atoms beyond Ne have that basis uncontracted, and SBKJC core potentials, after Huo and Kim (Chem. Phys. Lett. 319, 576). Ionisation from those cores is left out.", "on_G₀W₀'s_levels": "The same sum, on ωB97X-D3(BJ)'s orbitals in that basis, with their binding energies from PySCF's G₀W₀ (density-fitted, by analytic continuation), and with no level moved. Each estimates a band of the photoelectron spectrum, without spin–orbit coupling, though beyond about 20 eV a real band often breaks up into satellites. Levels that DFT puts deeper than 40 eV only keep DFT's energies, and are marked so. A level's make-up is Löwdin's, in the free atoms' orbitals.", "dipole_and_polarisability": "ωB97M-V without its VV10 term, in PySCF, with all electrons in x2c-TZVPPall and diffuse functions. The polarisability is the electronic part alone, from the dipole in small static fields."}, "checks_against_measurements": ["On 1 measured peak cross section of a transition metal's compound, BEB on Hartree–Fock's levels is off by 0.30 Å² (2.0%), but that is too few to judge. BEB on G₀W₀'s levels is off by 9.7%.", "The rates, and the cross sections away from the peak, aren't checked.", "On 23 measured first photoelectron bands of transition metals' compounds (mostly closed shells), G₀W₀ is off by a mean of 0.25 eV (2.6%) and at most 0.7 eV, which passes the limit of 5% that was set beforehand. Their deeper levels aren't checked.", "On 16 measured polarisabilities (of hydrides, halides, three metallocenes and OsO4), ωB97M-V is off by a mean of 0.31 Å³ (3.6%), which passes the limit of 6% that was set beforehand, as do its trends. It had no case like this one, so this counts as unchecked."], "vertical_ionisation_energy_eV": {"ωB97M-V": 6.21, "PBE0-D3(BJ)": 6.17, "r²SCAN-D4": 6.13, "B2GP-PLYP-D3(BJ)": 6.29}, "Hartree–Fock_orbitals_[binding_eV,kinetic_eV,electrons]": [[6.4, 40.2, 2, "moved to the ionisation energy"], [8.6, 50.6, 2], [9.6, 54.3, 2], [9.7, 34.5, 2], [10.3, 54.3, 2], [10.9, 43.0, 2], [14.0, 33.8, 2], [14.4, 36.0, 4], [14.8, 38.2, 2], [15.4, 35.8, 2], [15.5, 47.1, 2], [15.9, 41.9, 2], [16.0, 49.2, 2], [17.3, 51.1, 2], [19.3, 34.0, 6], [20.2, 35.8, 4], [20.7, 59.9, 2], [26.3, 41.1, 4], [32.0, 38.1, 2], [33.2, 49.4, 2], [38.9, 76.2, 2], [65.4, 59.9, 6], [112.8, 45.6, 2], [306.3, 436.0, 12], [425.2, 601.9, 2], [560.0, 794.4, 2]], "BEB_cross_section_Å²": {"8 eV": 0.63, "10 eV": 1.55, "12 eV": 3.09, "15 eV": 5.36, "20 eV": 9.72, "30 eV": 16.6, "50 eV": 22.3, "70 eV": 23.5, "100 eV": 23.0, "200 eV": 18.5, "500 eV": 11.0, "1000 eV": 6.69}, "its_peak": {"eV": 75, "Å²": 23.6}, "BEB_rate_coefficient_for_Maxwellian_electrons_m³_per_s": {"kT = 2 eV": {"value": 2e-15, "with_the_methods'_highest_and_lowest_ionisation_energies": [1.9e-15, 2.1e-15]}, "kT = 3 eV": {"value": 9.6e-15, "with_the_methods'_highest_and_lowest_ionisation_energies": [9.3e-15, 9.8e-15]}, "kT = 5 eV": {"value": 4.3e-14, "with_the_methods'_highest_and_lowest_ionisation_energies": [4.2e-14, 4.4e-14]}, "kT = 10 eV": {"value": 1.8e-13, "with_the_methods'_highest_and_lowest_ionisation_energies": [1.8e-13, 1.8e-13]}}, "on_G₀W₀'s_levels": {"G₀W₀_levels_[binding_eV,kinetic_eV,electrons,make-up]": [[6.1, 44.5, 2, "52% C 2p, 36% Ir 5d"], [7.1, 49.7, 2, "79% Ir 5d"], [8.0, 54.7, 2, "83% Ir 5d"], [8.6, 54.6, 2, "69% Ir 5d"], [9.4, 36.6, 2, "75% C 2p"], [9.8, 41.9, 2, "56% C 2p, 37% Ir 5d"], [12.9, 36.7, 6, "74% C 2p"], [13.4, 38.9, 2, "53% C 2p"], [13.8, 40.1, 2, "57% C 2p, 21% O 2p"], [13.9, 50.1, 2, "56% O 2p, 32% C 2p"], [14.0, 45.2, 2, "42% C 2p, 41% O 2p"], [14.4, 42.5, 2, "35% N 2p, 24% C 2p"], [15.0, 51.5, 2, "37% O 2p, 29% C 2p"], [17.5, 44.7, 2, "21% C 2p"], [17.6, 31.3, 2, "33% C 2p, 30% H 1s"], [17.9, 36.3, 4, "44% C 2p, 24% C 2s"], [17.9, 47.9, 2, "23% C 2s"], [18.1, 37.3, 2, "62% N 2p, 30% H 1s"], [22.4, 42.0, 4, "55% C 2s, 29% C 2p"], [26.9, 38.6, 2, "61% C 2s, 25% C 2p"], [29.3, 50.4, 2, "60% N 2s, 34% H 1s"], [32.5, 77.3, 2, "58% O 2s"], [58.2, 60.6, 4, "98% Ir 5p", "DFT's"], [59.2, 60.0, 2, "97% Ir 5p", "DFT's"], [101.7, 46.7, 2, "96% Ir 5s", "DFT's"], [280.1, 435.5, 12, "99% C 1s", "DFT's"], [394.1, 601.4, 2, "100% N 1s", "DFT's"], [523.3, 793.7, 2, "100% O 1s", "DFT's"]], "BEB_cross_section_Å²": {"8 eV": 0.851, "10 eV": 2.5, "12 eV": 4.48, "15 eV": 7.61, "20 eV": 13.2, "30 eV": 20.9, "50 eV": 27.0, "70 eV": 28.1, "100 eV": 27.1, "200 eV": 21.5, "500 eV": 12.6, "1000 eV": 7.65}, "its_peak": {"eV": 71, "Å²": 28.1}, "BEB_rate_coefficient_for_Maxwellian_electrons_m³_per_s": {"kT = 2 eV": 2.9e-15, "kT = 3 eV": 1.4e-14, "kT = 5 eV": 5.9e-14, "kT = 10 eV": 2.3e-13}, "agreement": "Its first level, at 6.07 eV, is 3% below ωB97M-V's vertical ionisation energy without its spin–orbit shift. Its peak is 19% above that on Hartree–Fock's levels, and its rate at kT = 3 eV is 42% above theirs."}, "in_ωB97M-V": {"dipole_moment_D": 4.85, "mean_polarisability_Å³": 17.3}, "atoms_in_ωB97X-D3(BJ)_Å": "Ir 0.000 0.000 0.000; C -1.554 -1.438 0.550; C -0.292 -2.136 0.398; C 0.584 -1.710 1.439; C -0.116 -0.692 2.166; C -1.462 -0.584 1.691; H -2.443 -1.602 -0.057; H -0.081 -2.906 -0.343; H 1.592 -2.071 1.633; H 0.292 -0.138 3.014; H -2.250 0.043 2.104; C -0.078 0.334 -1.790; O -0.106 0.579 -2.927; N 1.090 1.822 0.269; H 0.538 2.500 0.785; H 1.952 1.655 0.779; H 1.343 2.247 -0.617", "run_times": ["ωB97X-D3(BJ) relaxations of a neutral species, with its vibrations, and its single points in four functionals and with spin–orbit coupling, and its ions at that structure, its Hartree–Fock orbitals and its dipole in small fields, in PySCF (17 atoms): 1,472 s on 8 vCPUs (Intel Xeon).", "ωB97X-D3(BJ) single points of a neutral and its cation, with the neutral's Hartree–Fock orbitals and G0W0 levels, in PySCF (17 atoms): 289 s on 8 vCPUs (AMD EPYC)."]}